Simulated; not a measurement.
{"formula": "Zr6Ni7Al16", "space_group": "Fm-3m", "property": "phonon-limited electrical resistivity", "method": {"name": "An attempt at harmonic phonons and their coupling to the electrons by linear response in r²SCAN, without spin–orbit coupling, and then at the Boltzmann equation, whose result our own script scales to the converged plasma energy", "program": "dft", "known_error": "In our tests it gave 0.35 to 1.6 times the measured resistivities of 37 compounds, and typically 0.85 times. Those runs had passed the checks that this one failed."}, "notes": ["The DFT code relaxed the crystal again in r²SCAN, where its volume is the same. Linear response gave its harmonic phonons and their coupling to the electrons, on a mesh that stands for a supercell 12 Å wide. The electrons' smearing of 0.4 eV, with which the phonons were calculated, can hide a weak charge-density wave. For the sums over the Fermi surface, the phonons and their coupling were interpolated onto a much denser mesh."], "caution": "Some of these results are doubtful; see the notes after them.", "structure": {"cell": {"a": 12.017}, "sites": [["Zr", "24e", 0.3081, 0, 0], ["Ni", "4a", 0, 0, 0], ["Ni", "24d", 0, 0.25, 0.25], ["Al", "32f", 0.1191, 0.1191, 0.1191], ["Al", "32f", 0.333, 0.333, 0.333]], "relaxed_in": "r²SCAN", "starting_structure": "a calculated one from the Materials Project"}, "values": {"resistivity_300K_microohm_cm": null}, "ground_state": {"method": "r²SCAN", "program": "dft", "energy_above_hull_meV_per_atom": 0, "magnetic_order": "none"}, "notes_on_the_results": {"notes": ["No value is given. Its Fermi surface has features that are too fine for the mesh. There were 2 runs, in which the phonons' mesh, the k-points and the Fermi surface's mesh stood for supercells of the following widths. At 12, 36 and 96 Å, the Fermi surface wasn't well resolved, and λ was 0.52. At 12, 36 and 144 Å, the same happened. No larger mesh was tried, by our limits on a calculation's memory and time.", "The run's numbers follow all the same. They may be far off.", "By the Boltzmann equation, phonons give a perfect crystal 77.9 μΩ cm at 300 K.", "Carriers, in r²SCAN: a plasma energy of 2.38 eV, 0.43 states per eV per atom at the Fermi level, and a root mean square speed of 0.27 × 10⁶ m/s.", "Scattering: λ = 0.52, and λ_tr = 0.42 with each collision counted by how much it turns the current. Half of λ_tr comes from phonons under 11.0 meV. The lifetime, by Drude's formula, is 11.1 fs.", "In μΩ cm, the resistivity is 1207 λ_tr over the square of the plasma energy in eV, times 0.95 for how fully 300 K excites the phonons, and times 0.91 for the rest: the current favours the states that scatter least, and the bands change within kT of the Fermi level. With only the temperature and the phonons' excitation changed, as in Ziman's formula, it rises by 0.363% per K at 300 K, and falls to 13.8 μΩ cm at 77 K, where that formula errs high. Half of the resistivity at 77 K comes from phonons under 8.1 meV.", "The mean free path, weighted by the current, is 6.41 nm. A square wire 8 nm wide along an edge of the cubic cell would have 130 μΩ cm, if its walls scatter every electron diffusely. Wires in other directions may differ: in our two tests on cubic metals, they gave up to 7% more in NiAl, and about twice as much in ReO₃.", "By Drude's formula, the resistivity is scaled from the plasma energy on the Fermi surface's mesh to the converged one. The mean free path isn't scaled, and its change with the mesh isn't given. With an eighth of the points on the mesh for the Fermi surface, the resistivity comes out 11% lower, and the wire's differs by 10%. That is usually mostly the coarser mesh's own error, and no error bar. The density of states on the mesh for the Fermi surface is 16% below the converged one, so λ is probably about as much too low. The figure that is given for the states at the Fermi level is the converged one, and not the mesh's. These numbers are from the run at 12, 36 and 144 Å. At q = (0.5, 0.5, 0.5) in the reciprocal axes of the cell that is given, where a distortion would double the primitive cell, the phonons are merely interpolated, so an instability there could be missed."]}, "run_times": {"this_property": ["r²SCAN single point (29 atoms, 3×3×3 k-mesh): 8 s on 4 vCPUs (AMD EPYC).", "r²SCAN single point (29 atoms, 6×6×6 k-mesh): 9 s on 16 vCPUs (AMD EPYC).", "r²SCAN relaxation (29 atoms, 5×5×5 k-mesh, 2 steps): 7 s on 16 vCPUs (AMD EPYC).", "r²SCAN DFPT electron–phonon coupling with its ground state, Boltzmann resistivity and Eliashberg equations, 2 runs (29 atoms, 108 k-points, 4-point q-mesh): 6.3 h (2,048-point fine k- and q-mesh) and 6.5 h (6,912-point fine k- and q-mesh) on 60 vCPUs (Intel Xeon).", "Together these used 772 vCPU-hours."]}}